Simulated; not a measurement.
{"material": "amorphous Al₅₇Sr₄₃ oxide", "nominal_atomic_percent": {"Al": 24.95, "O": 56.24, "Sr": 18.82}, "how_its_cells_were_made": "The learned potential PET-MAD-S 1.6 cooled 6 melts of about 99 atoms (starting temperature 3500 to 3900 K) at 77 to 87 K/ps, with its pressure corrected to DFT's, to 45% of their starting temperature, and then to 300 K in a few ps. VASP, in r²SCAN+rVV10 without spin, then relaxed each glass's atoms and volume at 0 K. Springs kept the hot anions from pairing. So fast a quench leaves more disorder than a real glass has, and the composition may really crystallise or unmix.", "cell": "Number 4 of 6. One cell's values scatter about the glass's.", "atoms_in_the_cell": {"Al": 26, "O": 58, "Sr": 19}, "structure": {"method": "A learned potential's quench, last relaxed in r²SCAN+rVV10 by our DFT code.", "cubic_cell_side_angstrom": 11.494, "positions_angstrom": {"Al": [[8.69, 8.32, 7.46], [3.16, 8.96, 11.47], [9.55, 1.43, 4.12], [1.1, 9.68, 6.9], [9.18, 4.52, 3.29], [9.52, 10.96, 6.92], [1.84, 3.59, 7.37], [5.91, 5.01, 10.69], [3.8, 4.59, 3.34], [0.51, 5.81, 2.89], [1.04, 7.98, 0.61], [10.67, 0.21, 9.91], [7.39, 8.59, 2.36], [3.46, 10.13, 4.89], [7.34, 5.65, 7.67], [4.04, 1.91, 5.15], [8.18, 7.32, 4.82], [6.55, 5.53, 1.86], [6.89, 2.06, 10.31], [1.93, 10.67, 9.37], [5.66, 8.61, 7.07], [8.62, 4.41, 9.53], [5.37, 6.35, 5.75], [1.59, 2.09, 10.09], [11.21, 8.58, 9.28], [4.8, 10.34, 2.1]], "O": [[0.32, 3.05, 6.71], [1.95, 9.29, 5.39], [5.75, 1.57, 9.07], [2.66, 7.25, 0.24], [6.52, 7.09, 2.66], [8.2, 8.76, 0.82], [0.07, 7.67, 10.71], [3.13, 2.71, 6.45], [0.85, 8.26, 7.91], [10.58, 4.88, 2.29], [4.26, 5.85, 4.49], [4.29, 3.0, 3.79], [1.39, 2.7, 0.24], [4.37, 5.43, 10.05], [9.43, 7.51, 6.11], [11.07, 10.32, 6.32], [9.25, 0.83, 5.81], [0.25, 7.32, 1.99], [7.99, 1.17, 3.31], [6.84, 6.07, 0.21], [5.67, 9.56, 8.55], [10.49, 0.42, 0.13], [11.48, 1.74, 9.49], [7.23, 7.39, 7.92], [9.8, 4.97, 10.59], [6.19, 4.98, 6.52], [3.17, 0.39, 4.88], [2.2, 5.15, 2.73], [1.88, 5.33, 7.31], [1.75, 9.58, 0.84], [6.93, 4.99, 9.26], [4.46, 7.23, 6.99], [0.33, 6.43, 4.49], [6.99, 0.81, 0.04], [6.54, 7.63, 5.47], [8.61, 8.59, 3.65], [4.85, 4.94, 1.93], [8.45, 2.7, 9.83], [3.05, 9.4, 9.82], [4.74, 9.23, 0.65], [3.78, 9.55, 3.29], [11.02, 0.72, 3.45], [9.52, 8.43, 8.97], [7.64, 4.25, 2.41], [9.58, 0.08, 8.54], [6.46, 10.08, 2.62], [8.58, 5.67, 4.46], [5.64, 1.47, 5.72], [4.88, 9.82, 5.91], [0.23, 10.27, 9.65], [2.48, 0.57, 10.25], [9.54, 3.19, 4.39], [4.28, 0.38, 1.53], [8.86, 4.73, 7.75], [2.06, 10.94, 7.64], [5.95, 3.33, 11.18], [2.38, 3.24, 9.05], [8.19, 9.84, 6.73]], "Sr": [[2.83, 4.62, 0.23], [4.72, 3.6, 8.27], [10.98, 8.74, 4.26], [4.88, 11.39, 10.69], [1.37, 0.45, 1.44], [6.99, 10.94, 4.88], [9.65, 6.76, 0.54], [2.84, 6.95, 8.94], [9.82, 2.34, 7.76], [4.59, 0.09, 7.53], [10.69, 5.28, 6.2], [0.89, 1.0, 5.56], [2.32, 6.86, 5.66], [4.09, 7.37, 2.39], [6.93, 8.34, 10.27], [8.62, 11.18, 1.35], [5.97, 2.15, 1.87], [7.08, 3.23, 4.97], [10.44, 2.95, 0.25]]}}, "density": {"method": "The volume that VASP's r²SCAN+rVV10 gave after the learned potential's quench.", "known_error": "It was 4% from the measured density (root mean square) in 45 oxide glasses and dense films.", "g_per_cm3": 3.6}, "thermal_conductivity": {"method": "Calculated by the harmonic theory of Allen and Feldman, in r²SCAN+rVV10 without spin, by our plane-wave PAW DFT code. That relaxed the cell's atoms again at its volume, to 0.003 eV/Å, and found its force constants by perturbation theory, at 500 eV and Γ. They were interpolated to 4×4×4 wavevectors, with the long-ranged forces of the Born charges. A mode's diffusivity sums its couplings to the others by the heat flux, and we gave that sum's delta function a Gaussian's standard deviation of 1.1 meV, which is four spacings of the lower half of the modes. The modes have Bose–Einstein statistics, and the structure is frozen at every temperature. Anharmonicity, the long free paths of sound waves, any electrons' heat and a film's interfaces are left out.", "known_error": "It usually reads low, and it failed its check on films. For about 55 bulk oxide glasses at room temperature, it gave a median 0.8 of the measured value, and 0.65 to 1.1 for eight in ten. About a quarter of those were measured as diffusivities, which we multiplied by our own heat capacities. For 19 oxide and nitride films the median was 0.8 too, but that range was 0.5 to 1.6, and it predicted the changes between one laboratory's films no better than assuming none. In–Zn and In–Ga–Zn oxides read 0.45 to 0.75, and no oxide of Hf or Zr could be checked. Other temperatures are nearly unchecked, and the cold values can be much lower still, as Si₃N₄'s was at 100 K.", "at_300_k_w_per_m_k": 0.735, "along_x_y_and_z_at_300_k_w_per_m_k": [0.705, 0.741, 0.759], "by_temperature_w_per_m_k": {"100 K": 0.392, "150 K": 0.531, "200 K": 0.624, "250 K": 0.689, "300 K": 0.735, "400 K": 0.794, "500 K": 0.828, "600 K": 0.849}}, "dielectric_response": {"method": "Perturbation theory in r²SCAN+rVV10 by our DFT code, on a shifted 2×2×2 mesh, with the ions' part from the harmonic modes at Γ. One soft mode can dominate that part in a cell.", "known_error": "These weren't themselves checked against measurements. In 356 oxide cells both constants were a median 2% above those of a method in VASP, whose static constant erred by about 25% against measured oxides. That one was 1.6 to 1.8 times too high for five of nine films with much La or Zr, and only 0.4 to 0.6 of the four highest measured constants, those of Nb₂O₅, SrTa₂O₆, LaLuO₃ and a bismuth borate.", "electronic_dielectric_constant": 2.81, "static_dielectric_constant": 9.86, "mean_born_charges_e": {"Al": 2.46, "O": -1.89, "Sr": 2.39}}, "run_times": ["r²SCAN+rVV10 relaxation, perturbation theory with a field and Allen–Feldman sums in our DFT code (103 atoms): 505 s on 16 vCPUs (AMD EPYC)."]}